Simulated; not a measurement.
{"formula": "FrCr5Se8", "space_group": "C2/m", "property": "electric field gradients and quadrupole couplings", "method": {"name": "r²SCAN", "program": "dft", "known_error": "In our tests on 74 crystals, none a known magnet or with a U, 83 quadrupole couplings lay typically 10% from the measured ones, but small ones can be far off, and in four salts with nearly degenerate d orbitals Fe's Mössbauer splittings were mostly 1.6 to 3 times too large."}, "notes": ["The gradients are for atoms at rest. Vzz is the tensor's principal value of largest size. A coupling is the size of eQVzz/h, for the isotope's tabulated quadrupole moment Q (Stone, IAEA, INDC(NDS)-0833, 2021). A site's number counts its element's sites in the structure's order.", "We haven't compared a gradient at Fr with measurement, so the known error doesn't cover it.", "The gradients are those of the magnetic state, whose order, uneven filling of the orbitals or slight distortion can give a site a gradient or an asymmetry that the structure's symmetry forbids. Where it makes a site's atoms differ, the largest is given. An NQR line leaves out the hyperfine field of that order, which would split it.", "The values leave out spin–orbit coupling.", "The remaining notes are on the crystal's structure and ground state.", "Nearly all the compounds of Fr from which the hull is built are copies of like elements' compounds, so a missing competing phase is likelier than usual.", "r²SCAN can choose the wrong magnetic order, or give one to a crystal that really has none."], "caution": "Some of these results are doubtful; see the notes after them.", "structure": {"cell": {"a": 19.078, "b": 3.703, "c": 9.276, "beta": 104.78}, "sites": [["Fr", "2a", 0, 0, 0], ["Cr", "2d", 0, 0.5, 0.5], ["Cr", "4i", 0.16, 0, 0.4827], ["Cr", "4i", 0.2051, 0, 0.8341], ["Se", "4i", 0.0758, 0, 0.6512], ["Se", "4i", 0.2606, 0, 0.3419], ["Se", "4i", 0.3273, 0, 0.013], ["Se", "4i", 0.4114, 0, 0.6627]], "relaxed_in": "r²SCAN", "starting_structure": "a guess, made by putting other elements into another crystal's structure, with its cell estimated from like compounds, by learned potentials and a fit to DFT's volumes"}, "values": {"sites": {"Fr": {"Vzz_1e21_V_per_m2": 19.9, "asymmetry": 0.56}, "Cr1": {"Vzz_1e21_V_per_m2": -2.72, "asymmetry": 0.3, "Vzz_axis": "towards a neighbouring Se", "isotope": "53Cr", "quadrupole_coupling_size_MHz": 9.88, "highest_NQR_line_MHz": 5.01}, "Cr2": {"Vzz_1e21_V_per_m2": 0.42, "asymmetry": 0.61, "Vzz_axis": "at 59° to its shortest bond (to Se)", "isotope": "53Cr", "quadrupole_coupling_size_MHz": 1.51, "highest_NQR_line_MHz": 0.802}, "Cr3": {"Vzz_1e21_V_per_m2": -1.06, "asymmetry": 0.45, "Vzz_axis": "at 29° to its shortest bond (to Se)", "isotope": "53Cr", "quadrupole_coupling_size_MHz": 3.83, "highest_NQR_line_MHz": 1.98}, "Se1": {"Vzz_1e21_V_per_m2": 5.51, "asymmetry": 0.03}, "Se2": {"Vzz_1e21_V_per_m2": -5.91, "asymmetry": 0.25}, "Se3": {"Vzz_1e21_V_per_m2": -5.39, "asymmetry": 0.41}, "Se4": {"Vzz_1e21_V_per_m2": -5.42, "asymmetry": 0.95}}}, "ground_state": {"method": "r²SCAN", "program": "dft", "energy_above_hull_meV_per_atom": 0, "magnetic_order": "ferromagnetic", "kind_of_order_is_decided_in_this_method": false}, "notes_on_the_results": {"notes": ["By Löwdin's projections, Cr1's d orbitals hold 4.73 electrons, and dxy + dx²−y² − (dxz + dyz)/2 − dz² is −0.08, with z along the axis of Vzz; Cr2's d orbitals hold 4.74 electrons, and dxy + dx²−y² − (dxz + dyz)/2 − dz² is +0.01, with z along the axis of Vzz; Cr3's d orbitals hold 4.73 electrons, and dxy + dx²−y² − (dxz + dyz)/2 − dz² is −0.03, with z along the axis of Vzz. These counts move charge from anions to cations, so they compare only between sites with like neighbours, and to about 0.03 electron. A positive imbalance makes Vzz more positive, but uneven p orbitals, which aren't counted, often outweigh it.", "Where the asymmetry is near 1, Vzz's sign and axis say little.", "The remaining notes are on the crystal's structure and ground state.", "The magnetic order is undecided, since the lowest states are too close to rank with confidence.", "The gap depends on the order: in r²SCAN and on the same k-points, another state, with opposed spins and no net moment, has a gap that is 0.45 eV wider.", "Without a U, the gap in r²SCAN of a compound with moments on an open d shell can be several times too narrow."]}, "run_times": {"this_property": ["r²SCAN single point with electric field gradients (14 atoms, 150 k-points, spin-polarised): 73 s on 16 vCPUs (Intel Xeon).", "r²SCAN single point (14 atoms, 150 k-points, spin-polarised): 80 s on 16 vCPUs (Intel Xeon).", "Together these used 41 vCPU-minutes."]}}